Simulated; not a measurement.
{"formula": "Co3TiO8", "space_group": "P6_3mc", "property": "orbital make-up of the electronic states", "method": {"name": "r²SCAN+U (U = 2.3 eV on Co and 1.4 eV on Ti), with Löwdin's projections of the states", "program": "our DFT code", "known_error": "In our tests on eleven compounds of Cr to Ni, VASP's U, which acts on other orbitals than our DFT code's, gave the d states 1 to 9 points more of the valence edge, in one made the lowest empty state another band's, and moved the d states' centre up by up to 0.4 eV and the anion's p down by up to 0.6 in the five where those were compared, while another choice of orbitals often changes a share by 10 to 60% of itself."}, "notes": ["Our DFT code projects the states on free atoms' orbitals, made orthogonal by Löwdin's method, and our own script averages over energy, so counts and shares are approximate.", "A shell's centre is the mean energy of the middle 80% of its filled states, over all its element's atoms, and its marks are the means around their 10% and 90% points. Its count includes its share of the bonds, so a formally empty shell has one too.", "What a shell has below the lowest energy that is counted, as in the 2s bands of N, O and F, is left out, so its count can be short.", "Energies are from the valence-band top, and states are counted down to −12 eV. A shell may have gaps between its marks, so its centre is a mean and needn't be a level. Weight in a distant band can pull a mark far out, and the centre too.", "The U lowers the filled states of the shell that it acts on and raises the empty ones, so these figures depend on its size.", "The shares of the highest filled and the lowest empty state are means over any states that are degenerate with them. Those within 0.3 eV can differ, since a flatter band nearby can outweigh that state.", "The rest of the states lies in shells that aren't named, such as most elements' outer s, or in no orbital, as between the atoms. Most metals' empty p shells aren't projected on, so their neighbours' counts and shares take in part of that weight.", "The remaining notes are on the crystal's structure and ground state.", "In our tests on oxides, the gap in r²SCAN with a U missed measured ones by 0.5 eV on average, and was about as often too wide as too narrow.", "r²SCAN+U can choose the wrong magnetic order, or give one to a crystal that really has none."], "caution": "The crystal's structure or ground state is in some doubt; see the notes after the results.", "values": {"filled_shells": {"Co 3d": {"electrons_per_atom": 6.9, "centre_eV": -3.37, "lower_mark_eV": -5.8, "upper_mark_eV": -0.8}, "Ti 3d": {"electrons_per_atom": 1.8, "centre_eV": -3.46, "lower_mark_eV": -5.7, "upper_mark_eV": -1.0}, "O 2p": {"electrons_per_atom": 4.8, "centre_eV": -2.93, "lower_mark_eV": -5.6, "upper_mark_eV": -0.6}}, "shares_within_0.3_eV_of_the_valence_band_top_percent": {"O 2p": 68, "Co 3d": 29, "Ti 3d": 1, "the rest": 2}, "shares_within_0.3_eV_of_the_conduction_band_bottom_percent": {"Co 3d": 74, "O 2p": 18, "Ti 3d": 7, "the rest": 1}, "shares_of_the_highest_filled_state_percent": {"O 2p": 71, "Co 3d": 27, "Ti 3d": 1, "the rest": 2}, "shares_of_the_lowest_empty_state_percent": {"Co 3d": 83, "O 2p": 11, "Ti 3d": 5, "the rest": 1}}, "structure": {"cell": {"a": 5.58, "c": 8.843}, "sites": [["Co", "6c", 0.1678, 0.8322, 0], ["Ti", "2b", "1/3", "2/3", 0.2814], ["O", "2a", 0, 0, 0.1084], ["O", "2b", "1/3", "2/3", 0.8891], ["O", "6c", 0.1631, 0.8369, 0.3911], ["O", "6c", 0.4816, 0.5184, 0.1181]], "relaxed_in": "r²SCAN+U (U = 2.3 eV on Co and 1.4 eV on Ti)", "starting_structure": "a calculated one from the Materials Project"}, "ground_state": {"method": "r²SCAN+U", "program": "our DFT code", "energy_above_hull_meV_per_atom": 176, "magnetic_order": "antiferromagnetic"}, "notes_on_the_results": {"notes": ["The remaining notes are on the crystal's structure and ground state.", "Learned potentials relaxed some other structures of this formula and put them higher, and DFT didn't calculate them, so one may still be lower.", "The electrons with a U may settle in several states, and this is the lowest that a search found in this cell."]}, "run_times": {"this_property": ["Our DFT code, r²SCAN+U single point with density of states (48 atoms, 45 k-points, 420-point k-mesh for the density of states, spin-polarised): 17 min on 16 vCPUs (AMD EPYC)."]}}